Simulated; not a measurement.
{"formula": "Li4NiPdO6", "space_group": "C2", "property": "Bader charges", "method": {"name": "r²SCAN+U (U = 2.4 eV on Ni), with Bader's analysis of the density", "program": "our DFT code", "known_error": "In our tests on over 100 crystals, our DFT code's and VASP's mean charges of an element differed by 0.01 e in the median, and by about 0.3 e at most, in perchlorates, where our DFT code's match a calculation with all the electrons."}, "notes": ["A Bader charge is not an oxidation state: in a salt it's usually smaller, and in an alloy it also counts how the atoms share the space.", "Our own script averages the atoms' charges, and gives any maximum of the density on a bond between two like atoms of a non-metal or metalloid to those atoms.", "The remaining notes are on the crystal's structure and ground state.", "In a compound of low-spin Fe, Co or Ni without moments, the gap in r²SCAN+U can be too wide as well as too narrow."], "structure": {"cell": {"a": 4.979, "b": 8.624, "c": 5, "beta": 109.42}, "sites": [["Li", "2a", 0, 0, 0], ["Li", "2a", 0, 0.3283, 0], ["Li", "2a", 0, 0.6749, 0], ["Li", "2b", 0, 0.1664, 0.5], ["Ni", "2b", 0, 0.8334, 0.5], ["Pd", "2b", 0, 0.5001, 0.5], ["O", "4c", 0.2248, 0.6754, 0.73], ["O", "4c", 0.2362, 0.8381, 0.2745], ["O", "4c", 0.2386, 0.9861, 0.7286]], "relaxed_in": "r²SCAN+U (U = 2.4 eV on Ni)", "starting_structure": "a calculated one from the Open Quantum Materials Database"}, "values": {"mean_charges_e": {"Li": 0.9, "Ni": 1.53, "Pd": 1.46, "O": -1.1}, "mean_basin_volumes_Å3": {"Li": 2.8, "Ni": 6.6, "Pd": 10.6, "O": 12.1}}, "ground_state": {"method": "r²SCAN+U", "program": "our DFT code", "energy_above_hull_meV_per_atom": 4, "magnetic_order": "none"}, "run_times": {"this_property": ["Our DFT code, r²SCAN+U single point with Bader charges (12 atoms, 448 k-points): 79 s on 4 vCPUs (Intel Xeon)."]}}